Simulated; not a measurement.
{"material": "amorphous SiO₂/largely crystalline HfO₂ with an oxide layer of 75% Nb and 25% Th", "family": "dipole layers between amorphous silica and largely crystalline hafnia", "design": {"dopant": "Nb", "codopant": "Th", "share": 25}, "added_cations_1e14_per_cm2": {"Nb": 5.44, "Th": 1.81}, "method": "Learned potentials made this structure. NEP89 quenched the two films, and PET-MAD relaxed them, and then, with every mass set to 25 u, melted the middle of the stack at 5000 K, held it at 3200 K for 4.5 ps, cooled it to 1400 K in 9 ps and then to 100 K, and relaxed it. r²SCAN at 500 eV (PAW, Γ point, dipole correction) then relaxed it for up to 12 steps, towards 0.12 eV/Å. Atoms tagged 0 stayed where the potentials put them, and those tagged 2 moved as one body. The undoped stacks' and crystalline oxides' values were calculated beforehand in the DFT code, with the same PAW files. A threshold shift is the vacuum step of a blank, which is the same stack with a layer of HfO₂, less this stack's.", "check_against_measurements": "This method missed its check: for six elements, differences between mean shifts were 0.32 V off, where 0.25 was allowed and predicting no change gives 0.44. That supports a large change's direction, and not its size. The other quantities are unchecked. No measured shift was compared for Nb. No measured shift was compared for Th.", "limits": "There is no silicon channel, gate metal or fixed charge, and the layer was put at the interface by hand. The potentials have no explicit long-range electrostatics. PET-MAD's energies favour large dipoles more than r²SCAN's do, so it probably exaggerates differences between layers. The slab's free faces can set its gap. The melt's height is fixed by an assumed volume for each oxide, which the added thickness mostly repeats.", "note": "This is one small glass. Its step scatters from glass to glass by 0.6 to 1.2 V, depending on the layer, so only the mean of many is a prediction. A state's shares are as the DFT code divides it among the atoms, and another division would give other shares.", "zero_of_the_shifts": "The blank only adds HfO₂ to HfO₂, which should shift nothing, yet its vacuum step lies 0.26 ± 0.05 V from that of the stack with no layer, for an unknown cause. So the zero of these shifts is unsure by about that much, and those from the blank were mostly more negative than the measured ones. This layer's mean shift is negative from the blank and positive from the stack with no layer, so the calculation doesn't show which way it moves a threshold.", "threshold_shift_of_all_cells_V": {"mean": -0.131, "standard_error": 0.058, "cells": 126, "mean_from_the_stack_with_no_layer": 0.15}, "r2SCAN": {"vacuum_step_hafnia_less_silica_eV": -2.366, "slab_gap_eV": 3.009, "highest_filled_state_shares": {"O": 0.96, "Si": 0.04, "Hf": 0.0, "Nb": 0.0, "Th": 0.0}, "lowest_empty_state_shares": {"O": 0.3, "Si": 0.01, "Hf": 0.02, "Nb": 0.67, "Th": 0.01}, "threshold_shift_V": 1.415, "largest_force_left_eV_per_angstrom": 0.111, "dopants": {"Nb": {"effective_coordination_number": 4.53, "oxygen_bond_angstrom": 1.916, "share_of_its_oxygens_on_Si": 0.35, "share_of_its_oxygens_on_Hf": 0.3}, "Th": {"effective_coordination_number": 5.49, "oxygen_bond_angstrom": 2.299, "share_of_its_oxygens_on_Si": 0.42, "share_of_its_oxygens_on_Hf": 0.25}}, "Si_O_Si_bridges": 42, "oxygens_on_one_Si": 12, "O_O_bonds": 0}, "structure_from_the_learned_potentials": {"cell_angstrom": [10.5, 10.5, 30.0], "elements": "O O O O Si O O Si O O O Si O O Si O O Si O O O O O O O O O O Si O Si O Si O O Si O Si O O O O Si O Si O O Si O O Si Si Si O O Si O O O O O Si Si O Si Si O Si Si Si O O O O O O O O O O Hf Hf Hf Hf Hf O Hf O O Hf Hf O O O O O O O O Hf O O O Hf Hf O Hf O O Hf Hf O Hf O O Hf O O O O O O Hf O O Hf Hf Hf O O Hf Hf Hf O Hf O O O O O O O O O O O O O Nb O O Nb O Th O Nb O O O Nb O O O Nb O Th O O Nb O O", "tags": "010000101011000010001100101101100111011101101010101010001111111000110110212121212221211122121222221122121221111222212111122112112111222211111221111111111111111111111111111", "positions_angstrom": [[1.927, 1.31, 7.788], [6.924, 0.786, 11.341], [3.949, 4.829, 6.016], [0.362, 1.265, 5.667], [1.901, 1.433, 6.155], [4.692, 8.739, 5.532], [7.605, 5.516, 13.657], [2.369, 4.428, 6.146], [8.867, 8.565, 14.935], [0.579, 6.617, 7.59], [10.179, 7.734, 10.027], [6.698, 6.294, 14.808], [9.398, 4.539, 7.367], [5.057, 4.369, 8.217], [8.849, 8.543, 6.212], [2.846, 0.21, 5.64], [2.608, 6.508, 13.952], [0.757, 1.27, 8.904], [10.086, 7.746, 5.491], [2.122, 8.178, 6.011], [8.015, 9.172, 12.495], [8.072, 4.191, 11.422], [7.41, 8.107, 5.579], [7.438, 3.297, 8.593], [5.385, 2.536, 10.253], [5.612, 6.641, 6.826], [5.145, 7.86, 9.699], [1.385, 3.283, 12.883], [5.364, 5.053, 6.786], [0.569, 1.476, 15.526], [3.476, 10.311, 13.198], [6.166, 9.104, 7.65], [8.04, 3.655, 7.116], [3.024, 8.84, 12.642], [0.2, 5.191, 9.761], [9.7, 8.989, 9.139], [9.86, 1.13, 8.099], [7.607, 8.966, 14.036], [4.448, 0.587, 12.118], [0.819, 2.284, 10.084], [2.357, 2.89, 5.593], [8.472, 9.686, 9.954], [8.018, 5.666, 12.058], [6.804, 4.389, 6.305], [2.906, 7.214, 12.492], [1.598, 4.3, 7.602], [7.023, 6.829, 11.469], [5.981, 8.136, 6.343], [9.42, 0.87, 11.858], [1.528, 5.65, 5.392], [5.415, 1.012, 10.866], [9.491, 1.085, 6.512], [6.004, 3.785, 9.404], [8.904, 10.156, 6.06], [3.611, 9.394, 7.838], [0.962, 7.053, 6.073], [2.273, 0.821, 13.524], [0.528, 10.009, 9.218], [9.63, 6.091, 11.998], [1.662, 6.768, 11.511], [5.774, 5.118, 10.322], [8.248, 10.36, 11.414], [5.532, 6.665, 10.773], [8.875, 8.168, 7.786], [4.966, 9.235, 8.729], [0.256, 5.11, 8.105], [2.6, 5.553, 17.155], [0.214, 6.489, 10.835], [3.306, 9.262, 6.239], [6.819, 0.544, 15.96], [5.033, 0.036, 9.641], [8.444, 2.309, 6.292], [2.574, 6.698, 24.546], [2.511, 0.424, 20.809], [2.57, 1.448, 24.549], [2.685, 9.682, 17.237], [6.072, 9.138, 24.605], [9.588, 2.981, 20.71], [4.319, 1.488, 22.595], [1.498, 4.011, 15.454], [9.572, 5.327, 23.075], [4.322, 2.741, 24.179], [0.823, 7.99, 24.177], [9.508, 4.45, 19.184], [7.821, 7.991, 24.176], [10.187, 5.75, 15.47], [0.747, 7.089, 20.428], [9.622, 0.485, 20.987], [7.821, 1.491, 22.594], [0.822, 2.74, 24.178], [0.882, 2.064, 20.439], [2.572, 9.138, 24.608], [7.768, 5.742, 18.901], [0.824, 4.212, 22.789], [0.818, 1.489, 22.593], [2.572, 3.889, 24.606], [9.571, 6.695, 24.547], [7.819, 6.74, 22.592], [6.966, 10.372, 14.517], [2.723, 9.526, 19.249], [6.07, 6.697, 24.547], [9.572, 3.886, 24.6], [0.837, 8.772, 19.131], [2.574, 0.077, 23.08], [9.562, 9.764, 19.393], [6.072, 1.448, 24.549], [6.072, 5.327, 23.076], [5.341, 5.494, 15.219], [9.543, 8.219, 20.82], [7.894, 7.033, 20.486], [4.368, 1.586, 20.502], [7.822, 9.463, 22.789], [6.072, 0.077, 23.079], [9.572, 9.135, 24.6], [6.072, 3.889, 24.604], [7.831, 1.86, 20.499], [4.32, 6.738, 22.59], [7.85, 0.488, 19.069], [6.205, 8.16, 20.67], [7.041, 3.652, 15.687], [4.478, 5.676, 19.138], [4.322, 4.211, 22.79], [4.322, 7.989, 24.177], [7.812, 3.243, 18.98], [4.398, 0.527, 18.784], [7.822, 2.741, 24.178], [6.214, 9.626, 19.14], [6.18, 4.472, 19.226], [4.322, 9.461, 22.79], [2.348, 5.593, 20.654], [2.725, 4.591, 18.922], [4.439, 7.091, 20.516], [9.574, 0.076, 23.077], [0.826, 9.463, 22.79], [2.572, 5.326, 23.077], [7.821, 4.213, 22.788], [6.06, 0.318, 20.904], [9.553, 5.616, 20.944], [5.9, 2.898, 20.51], [0.345, 1.099, 18.763], [9.593, 3.442, 17.047], [9.572, 1.444, 24.55], [0.821, 6.738, 22.592], [2.932, 2.9, 20.125], [6.458, 7.805, 14.291], [0.89, 3.694, 19.094], [9.772, 9.928, 17.263], [0.02, 6.243, 18.682], [2.097, 2.582, 14.41], [7.748, 6.141, 16.055], [3.062, 1.766, 16.343], [9.992, 1.297, 16.918], [6.102, 9.992, 17.019], [9.486, 7.612, 16.785], [4.314, 6.678, 11.869], [1.701, 5.986, 15.569], [5.607, 1.629, 15.938], [7.977, 8.454, 18.818], [2.636, 8.078, 20.708], [3.979, 0.246, 16.489], [4.453, 8.486, 18.984], [4.841, 3.731, 17.696], [4.122, 10.08, 14.712], [5.174, 3.62, 15.827], [8.202, 1.275, 16.309], [9.952, 2.965, 11.737], [3.934, 3.241, 14.416], [6.176, 5.602, 20.972], [8.871, 4.287, 15.482], [9.352, 3.34, 14.06], [1.136, 7.623, 16.187]]}, "structure_after_r2SCAN": {"cell_angstrom": [10.5, 10.5, 30.0], "elements": "O O O O Si O O Si O O O Si O O Si O O Si O O O O O O O O O O Si O Si O Si O O Si O Si O O O O Si O Si O O Si O O Si Si Si O O Si O O O O O Si Si O Si Si O Si Si Si O O O O O O O O O O Hf Hf Hf Hf Hf O Hf O O Hf Hf O O O O O O O O Hf O O O Hf Hf O Hf O O Hf Hf O Hf O O Hf O O O O O O Hf O O Hf Hf Hf O O Hf Hf Hf O Hf O O O O O O O O O O O O O Nb O O Nb O Th O Nb O O O Nb O O O Nb O Th O O Nb O O", "tags": "010000101011000010001100101101100111011101101010101010001111111000110110212121212221211122121222221122121221111222212111122112112111222211111221111111111111111111111111111", "positions_angstrom": [[1.927, 1.31, 7.788], [7.034, 0.943, 11.199], [3.949, 4.829, 6.016], [0.362, 1.265, 5.667], [1.901, 1.433, 6.155], [4.692, 8.739, 5.532], [7.692, 5.702, 13.604], [2.369, 4.428, 6.146], [8.98, 8.864, 14.735], [0.579, 6.617, 7.59], [10.138, 7.786, 10.004], [6.785, 6.566, 14.706], [9.398, 4.539, 7.367], [5.057, 4.369, 8.217], [8.849, 8.543, 6.212], [2.846, 0.21, 5.64], [2.691, 6.738, 13.795], [0.757, 1.27, 8.904], [10.086, 7.746, 5.491], [2.122, 8.178, 6.011], [8.098, 9.258, 12.272], [8.14, 4.322, 11.365], [7.41, 8.107, 5.579], [7.438, 3.297, 8.593], [5.374, 2.607, 10.215], [5.612, 6.641, 6.826], [5.15, 7.876, 9.66], [1.516, 3.6, 12.659], [5.364, 5.053, 6.786], [0.945, 1.85, 15.358], [3.573, 10.515, 13.095], [6.166, 9.104, 7.65], [8.04, 3.655, 7.116], [3.09, 9.048, 12.543], [0.231, 5.241, 9.764], [9.716, 9.03, 9.079], [9.86, 1.13, 8.099], [7.715, 9.181, 13.819], [4.599, 0.701, 12.048], [0.824, 2.355, 10.021], [2.357, 2.89, 5.593], [8.5, 9.822, 9.795], [8.112, 5.794, 11.996], [6.804, 4.389, 6.305], [2.987, 7.424, 12.348], [1.598, 4.3, 7.602], [7.105, 6.923, 11.381], [5.981, 8.136, 6.343], [9.514, 0.97, 11.74], [1.528, 5.65, 5.392], [5.503, 1.087, 10.769], [9.491, 1.085, 6.512], [6.027, 3.834, 9.388], [8.904, 10.156, 6.06], [3.611, 9.394, 7.838], [0.962, 7.053, 6.073], [2.448, 1.125, 13.378], [0.568, 10.022, 9.207], [9.73, 6.194, 11.989], [1.748, 6.952, 11.371], [5.826, 5.182, 10.29], [8.335, 10.495, 11.252], [5.599, 6.723, 10.732], [8.875, 8.168, 7.786], [4.966, 9.235, 8.729], [0.256, 5.11, 8.105], [2.856, 5.982, 16.923], [0.278, 6.583, 10.786], [3.306, 9.262, 6.239], [7.114, 0.935, 15.588], [5.095, 0.06, 9.602], [8.444, 2.309, 6.292], [2.918, 7.281, 24.262], [2.856, 0.966, 20.553], [2.914, 2.032, 24.265], [2.905, 10.318, 17.02], [6.415, 9.721, 24.32], [9.941, 3.517, 20.444], [4.663, 2.071, 22.31], [1.739, 4.339, 15.24], [9.916, 5.91, 22.79], [4.666, 3.325, 23.895], [1.167, 8.573, 23.892], [9.873, 4.956, 18.935], [8.164, 8.574, 23.892], [10.313, 6.033, 15.415], [1.094, 7.618, 20.152], [9.941, 1.034, 20.715], [8.165, 2.074, 22.31], [1.166, 3.323, 23.893], [1.221, 2.591, 20.151], [2.916, 9.722, 24.324], [8.146, 6.289, 18.612], [1.167, 4.795, 22.504], [1.162, 2.073, 22.308], [2.916, 4.473, 24.322], [9.914, 7.278, 24.262], [8.163, 7.324, 22.308], [7.136, 10.642, 14.205], [3.037, 10.077, 19.018], [6.414, 7.28, 24.262], [9.916, 4.469, 24.316], [1.174, 9.296, 18.904], [2.918, 0.66, 22.796], [9.896, 10.279, 19.141], [6.415, 2.032, 24.265], [6.416, 5.91, 22.791], [5.426, 5.766, 15.104], [9.87, 8.746, 20.553], [8.215, 7.57, 20.205], [4.712, 2.165, 20.218], [8.165, 10.047, 22.504], [6.416, 0.66, 22.795], [9.916, 9.718, 24.316], [6.416, 4.472, 24.319], [8.165, 2.406, 20.216], [4.664, 7.322, 22.305], [8.185, 1.039, 18.776], [6.52, 8.719, 20.404], [7.149, 4.067, 15.848], [4.835, 6.26, 18.806], [4.665, 4.795, 22.505], [4.665, 8.572, 23.892], [8.144, 3.805, 18.76], [4.744, 1.057, 18.529], [8.166, 3.325, 23.893], [6.536, 10.171, 18.893], [6.512, 5.026, 18.9], [4.666, 10.045, 22.506], [2.755, 6.153, 20.394], [3.137, 5.062, 18.661], [4.752, 7.634, 20.217], [9.917, 0.66, 22.793], [1.17, 10.046, 22.506], [2.916, 5.91, 22.792], [8.165, 4.796, 22.503], [6.409, 0.892, 20.63], [9.897, 6.16, 20.678], [6.218, 3.474, 20.215], [0.671, 1.576, 18.5], [9.841, 3.769, 16.871], [9.916, 2.028, 24.265], [1.165, 7.321, 22.308], [3.227, 3.438, 19.979], [6.55, 8.056, 14.129], [1.255, 4.208, 18.812], [10.055, 10.345, 17.032], [0.366, 6.756, 18.431], [2.362, 2.968, 14.131], [7.857, 6.527, 15.929], [3.582, 2.378, 16.134], [10.274, 1.715, 16.662], [6.37, 10.494, 16.748], [9.653, 8.003, 16.591], [4.398, 6.812, 11.834], [1.817, 6.317, 15.408], [5.903, 2.01, 15.464], [8.276, 8.987, 18.575], [2.977, 8.636, 20.462], [4.316, 0.7, 16.281], [4.766, 9.039, 18.7], [4.964, 4.116, 17.617], [4.275, 10.356, 14.594], [5.235, 3.891, 15.681], [8.514, 1.627, 15.894], [10.016, 3.088, 11.673], [4.178, 3.634, 14.077], [6.522, 6.15, 20.662], [8.948, 4.606, 15.367], [9.426, 3.618, 13.973], [1.279, 8.006, 15.92]]}, "run_times": ["melt and quench of 2 cells with the learned potential PET-MAD, 64 runs (171 atoms): 2,318 to 5,538 s each on 4 vCPUs (AMD EPYC, Intel Xeon).", "r²SCAN relaxation, 128 runs (171 atoms): 137 to 704 s each on 16 vCPUs (AMD EPYC, Intel Xeon).", "HSE06 single point, 4 runs (171 atoms): 494 to 1,164 s each on 16 vCPUs (AMD EPYC, Intel Xeon)."]}